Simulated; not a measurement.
{"material": "amorphous Ga₄₁Sn₃₈Zn₂₁ oxide", "nominal_atomic_percent": {"Ga": 15.86, "O": 61.32, "Sn": 14.7, "Zn": 8.12}, "how_its_cells_were_made": "The learned potential PET-MAD-S 1.6 cooled 6 melts of about 101 atoms (starting temperature 3400 to 3800 K) at 76 to 83 K/ps, with its pressure corrected to DFT's, to 45% of their starting temperature, and then to 300 K in a few ps. VASP, in r²SCAN+rVV10 without spin, then relaxed each glass's atoms and volume at 0 K. Springs kept the hot anions from pairing. So fast a quench leaves more disorder than a real glass has, and the composition may really crystallise or unmix.", "cell": "Number 1 of 6. One cell's values scatter about the glass's.", "atoms_in_the_cell": {"Ga": 16, "O": 62, "Sn": 15, "Zn": 8}, "structure": {"method": "A learned potential's quench, last relaxed in r²SCAN+rVV10 by our DFT code.", "cubic_cell_side_angstrom": 10.609, "positions_angstrom": {"Ga": [[3.43, 4.2, 6.12], [8.67, 9.3, 8.31], [2.86, 9.42, 4.02], [9.32, 5.97, 8.52], [3.27, 0.9, 6.27], [7.2, 5.36, 4.32], [0.47, 1.46, 4.06], [6.7, 4.71, 7.39], [6.28, 10.28, 7.24], [9.4, 2.49, 6.0], [10.27, 4.56, 3.59], [0.01, 1.14, 9.15], [8.73, 0.56, 0.76], [3.13, 6.1, 3.49], [5.61, 7.95, 2.61], [6.4, 7.59, 5.79]], "O": [[1.82, 6.93, 2.29], [10.44, 2.26, 7.52], [0.05, 6.12, 4.43], [8.46, 9.64, 10.15], [0.08, 3.18, 4.75], [2.97, 1.65, 7.92], [6.03, 3.97, 3.87], [10.36, 5.02, 7.15], [4.59, 6.24, 1.78], [0.34, 4.39, 1.9], [6.22, 9.71, 3.07], [8.46, 4.36, 3.45], [2.39, 6.0, 10.46], [6.62, 7.06, 3.92], [4.36, 7.69, 9.62], [0.05, 7.78, 10.53], [9.01, 1.75, 9.89], [6.88, 9.36, 5.64], [6.9, 8.48, 8.05], [0.25, 0.32, 0.31], [4.01, 3.65, 10.34], [1.55, 8.34, 5.2], [3.6, 2.55, 5.18], [8.15, 4.49, 8.49], [9.69, 6.95, 2.11], [1.1, 2.55, 9.86], [6.73, 7.78, 1.01], [4.88, 2.29, 2.33], [6.88, 1.15, 1.1], [2.65, 4.37, 7.78], [5.31, 1.05, 6.43], [3.15, 4.34, 2.85], [7.34, 5.96, 6.11], [2.74, 5.66, 5.27], [8.85, 9.77, 2.16], [10.5, 5.1, 9.75], [5.34, 0.06, 8.87], [3.9, 7.82, 3.74], [1.25, 9.51, 2.87], [1.36, 1.77, 2.46], [3.42, 0.23, 2.89], [9.74, 7.76, 7.93], [4.49, 8.99, 1.4], [2.24, 9.08, 10.58], [8.21, 6.72, 9.93], [7.06, 1.45, 3.99], [1.57, 0.6, 5.29], [6.66, 4.18, 1.22], [8.02, 0.26, 7.5], [9.5, 8.89, 4.74], [5.74, 5.54, 8.93], [3.7, 0.77, 0.27], [6.15, 2.8, 8.88], [1.83, 6.99, 7.7], [4.85, 7.21, 6.66], [10.56, 10.13, 8.11], [3.77, 9.79, 5.61], [2.54, 9.44, 7.95], [9.2, 2.01, 2.02], [5.22, 4.07, 6.5], [7.67, 3.02, 6.3], [9.5, 0.85, 4.94]], "Sn": [[0.81, 3.85, 8.39], [7.98, 10.14, 4.06], [0.19, 7.92, 3.56], [8.72, 8.13, 0.81], [5.91, 2.54, 5.32], [6.31, 7.36, 9.61], [7.39, 2.77, 2.47], [0.96, 8.45, 8.85], [4.41, 1.91, 9.24], [0.58, 6.01, 0.8], [3.31, 7.52, 0.77], [4.65, 4.17, 1.55], [3.13, 8.08, 6.56], [1.93, 0.07, 1.31], [5.17, 0.32, 1.79]], "Zn": [[3.85, 9.64, 9.4], [0.15, 2.68, 0.98], [0.92, 6.14, 6.15], [3.1, 2.36, 3.3], [7.03, 4.22, 10.01], [3.74, 5.3, 9.13], [7.76, 1.91, 8.46], [0.14, 9.99, 6.01]]}}, "density": {"method": "The volume that VASP's r²SCAN+rVV10 gave after the learned potential's quench.", "known_error": "It was 4% from the measured density (root mean square) in 45 oxide glasses and dense films.", "g_per_cm3": 6.13}, "thermal_conductivity": {"method": "Calculated by the harmonic theory of Allen and Feldman, in r²SCAN+rVV10 without spin, by our plane-wave PAW DFT code. That relaxed the cell's atoms again at its volume, to 0.003 eV/Å, and found its force constants by perturbation theory, at 500 eV and Γ. They were interpolated to 4×4×4 wavevectors, with the long-ranged forces of the Born charges. A mode's diffusivity sums its couplings to the others by the heat flux, and we gave that sum's delta function a Gaussian's standard deviation of 1.1 meV, which is four spacings of the lower half of the modes. The modes have Bose–Einstein statistics, and the structure is frozen at every temperature. Anharmonicity, the long free paths of sound waves, any electrons' heat and a film's interfaces are left out.", "known_error": "It usually reads low, and it failed its check on films. For about 55 bulk oxide glasses at room temperature, it gave a median 0.8 of the measured value, and 0.65 to 1.1 for eight in ten. About a quarter of those were measured as diffusivities, which we multiplied by our own heat capacities. For 19 oxide and nitride films the median was 0.8 too, but that range was 0.5 to 1.6, and it predicted the changes between one laboratory's films no better than assuming none. In–Zn and In–Ga–Zn oxides read 0.45 to 0.75, and no oxide of Hf or Zr could be checked. Other temperatures are nearly unchecked, and the cold values can be much lower still, as Si₃N₄'s was at 100 K.", "at_300_k_w_per_m_k": 0.849, "along_x_y_and_z_at_300_k_w_per_m_k": [0.849, 0.864, 0.836], "by_temperature_w_per_m_k": {"100 K": 0.451, "150 K": 0.607, "200 K": 0.717, "250 K": 0.794, "300 K": 0.849, "400 K": 0.918, "500 K": 0.955, "600 K": 0.977}}, "dielectric_response": {"method": "Perturbation theory in r²SCAN+rVV10 by our DFT code, on a shifted 2×2×2 mesh, with the ions' part from the harmonic modes at Γ. One soft mode can dominate that part in a cell.", "known_error": "These weren't themselves checked against measurements. In 356 oxide cells both constants were a median 2% above those of a method in VASP, whose static constant erred by about 25% against measured oxides. That one was 1.6 to 1.8 times too high for five of nine films with much La or Zr, and only 0.4 to 0.6 of the four highest measured constants, those of Nb₂O₅, SrTa₂O₆, LaLuO₃ and a bismuth borate.", "electronic_dielectric_constant": 4.1, "static_dielectric_constant": 15.8, "mean_born_charges_e": {"Ga": 3.07, "O": -2.05, "Sn": 4.01, "Zn": 2.23}}, "run_times": ["r²SCAN+rVV10 relaxation, perturbation theory with a field and Allen–Feldman sums in our DFT code (101 atoms): 597 s on 16 vCPUs (AMD EPYC)."]}